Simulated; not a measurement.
{"formula": "CaCO3", "space_group": "R-3c", "property": "refractive index and optical absorption", "method": {"name": "r²SCAN by independent particles, moved to HSE06's gap, without excitons, local fields, phonons or spin–orbit coupling", "program": "dft", "known_error": "In our tests on 54 crystals with direct gaps over 1.2 eV, it missed the refractive index measured below the gap by 3% on average, while Abbe numbers were about a quarter too high, and absorption near the edge was often only half the measured."}, "notes": ["Local fields, which are strong in a molecule or a molecular ion, would lower the index most along its bonds, and can halve the birefringence, though they hardly changed a carbonate's.", "The onsets share the error of HSE06's gap. In our tests on 19 crystals other than halides to which it gave over 6 eV, HSE06 missed the measured gap, mostly an edge of absorption, by 0.65 eV on average, and was usually too narrow.", "Coordinates of k are in the reciprocal axes of the conventional cell.", "The remaining notes are on the crystal's structure and ground state.", "The gap in r²SCAN is typically 20 to 30% too narrow, by our tests."], "values": {"refractive_index_at_long_wavelengths": 1.61, "electronic_permittivity": 2.6, "refractive_index_at_589_nm": 1.63, "refractive_index_at_589_nm_by_polarisation": {"across c": 1.68, "along c": 1.51}, "birefringence_at_long_wavelengths": 0.158, "birefringence_at_589_nm": 0.165, "abbe_number": 67, "onset_of_direct_absorption_at_1_per_μm_eV": 7.6, "onset_above_band_gap_eV": 0.47, "onset_of_direct_absorption_at_10_per_μm_eV": 7.66, "direct_absorption_at_589_nm_per_μm": 0, "efficiency_of_an_ideal_solar_cell_0.5_μm_thick_by_direct_absorption_percent": 0.0}, "measured": ["The measured electronic permittivity is 2.17, along c, by far-infrared reflectance (quoted by Janovec et al., 2025).", "The measured electronic permittivity is 2.63, in the basal plane, by far-infrared reflectance (quoted by Janovec et al., 2025).", "The measured refractive index is 1.486, for light of 589 nm polarised along c, on a single crystal (quoted by Winchell and Meek, 1947).", "The measured refractive index is 1.658, for light of 589 nm polarised in the basal plane, on a single crystal (quoted by Winchell and Meek, 1947).", "The exciton's binding lowers it too, and only some calculations include that. It can lie above a calculated one where the gap is indirect or forbidden, or where it is read from a Tauc plot, which depends on the kind of transition that is assumed.", "An index that is measured with visible or near-infrared light lies above its long-wavelength limit, and the more so the nearer the light is to the gap.", "Measured: electronic permittivity 2.683 (calcite, in the basal plane, extrapolated from visible refractive index, refractive index dispersion).", "Measured: refractive index 1.6 (calcite, at 589 nm, single value).", "Measured: refractive index 1.682 (calcite, single crystal, at 400 nm, in the basal plane, 293 K, relative to air).", "Measured: refractive index 1.486 (calcite, single crystal, at 589 nm, along c, typical value).", "Measured: refractive index 1.6 (calcite, approximate).", "Measured: refractive index 1.486 (calcite, single crystal, at 630 nm, along c).", "Measured: refractive index 1.58 (powder, average over orientations).", "Measured: refractive index 1.6585 (calcite, single crystal, at 589 nm, in the basal plane, natural, post-ore stage).", "Measured: refractive index 1.4864 (at 589.3 nm, along c).", "Measured: size of the birefringence 0.17 (calcite, single crystal, visible light).", "Measured: size of the birefringence 0.17 (calcite, at 589 nm)."], "structure": {"cell": {"a": 5.003, "c": 16.97}, "sites": [["Ca", "6b", 0, 0, 0], ["C", "6a", 0, 0, 0.25], ["O", "18e", 0.2571, 0, 0.25]], "relaxed_in": "r²SCAN", "starting_structure": "a measured one from the Crystallography Open Database"}, "ground_state": {"method": "r²SCAN", "program": "dft", "energy_above_hull_meV_per_atom": 0, "magnetic_order": "none"}, "notes_on_the_results": {"notes": ["Every transition is moved up by 1.41 eV, which makes the least direct gap 7.32 eV, as in HSE06. The band gap in HSE06 is 7.13 eV, and without phonons nothing is absorbed between the two.", "The transition across r²SCAN's least direct gap, at the zone-boundary point k = (0, 0.5, 1), is forbidden or nearly so: its Kane energy 2|p|²/m is under 0.01 eV. The first transition at that point whose mean Kane energy is 1 eV or more lies 1.36 eV higher.", "The polarisations' onsets lie close together: their spread, from where one reaches 1 per μm to where all do, is 0.07 eV.", "Up to 14 eV, the mean ε₂, smoothed, has 6 peaks, of which the lowest in energy and the most prominent are 0.41 at 7.7 eV, 5.8 at 9.3 eV, 3.3 at 10.5 eV and 2.7 at 11.5 eV."]}, "run_times": {"this_property": ["HSE06 single point with band energies (10 atoms, 50 k-points, bands at 4 k-points): 9 s on 16 vCPUs (AMD EPYC).", "r²SCAN single point with independent-particle optics, 2 runs (10 atoms, 196 k-points): 4 s (1 k-point for the optics, 30 empty bands) and 83 s (40 empty bands) on 4 vCPUs (AMD EPYC).", "Together these used 8.2 vCPU-minutes."]}}